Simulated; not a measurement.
{"material": "amorphous SiO₂/largely crystalline HfO₂ with an oxide layer of 50% Mg and 50% Tm, at 3.6×10¹⁴ cations/cm²", "family": "thinner and thicker dipole layers between amorphous silica and largely crystalline hafnia", "design": {"dopant": "Mg", "codopant": "Tm", "share": 50, "cations": 4}, "added_cations_1e14_per_cm2": {"Mg": 1.81, "Tm": 1.81}, "method": "Learned potentials made this structure. NEP89 quenched the two films, and PET-MAD relaxed them, and then, with every mass set to 25 u, melted the middle of the stack at 5000 K, held it at 3200 K for 4.5 ps, cooled it to 1400 K in 9 ps and then to 100 K, and relaxed it. r²SCAN in our DFT code at 500 eV (PAW, Γ point, dipole correction) then relaxed it for up to 12 steps, towards 0.12 eV/Å. Atoms tagged 0 stayed where the potentials put them, and those tagged 2 moved as one body. The undoped stacks' and crystalline oxides' values were calculated beforehand in our DFT code, with the same PAW files. A threshold shift is the vacuum step of a blank, which is the same stack with a layer of HfO₂, less this stack's. The learned potential is poor for open 4f shells, so it melted Lu in place of Tm, and only the DFT relaxation tells the two apart. There Tm is trivalent, with its 4f electrons held in the core, so their levels are left out of the gap. The blank's layer has as many cations as this one. What HSE06 adds to the blank is taken from a blank with eight. No cell was tested for whether bonds still join the silica to the hafnia.", "check_against_measurements": "At this dose the method failed its check. With La, Al and Y, mean shifts from the blank were 0.165 V off, where predicting no shift gives 0.166, though the three came out in the measured order. From the stack with no layer, which wasn't the check's zero, they were 0.05 V off. The measured values were interpolated or scaled from other doses, and the other elements and quantities are unchecked at this one. Measured with Mg alone, in other stacks: −0.2 V (Ritzenthaler et al., ICICDT 2015) and −0.5 V (Sato et al., VLSI Symposium 2008), both at unknown doses. No measured shift was compared for Tm.", "limits": "There is no silicon channel, gate metal or fixed charge, and the layer was put at the interface by hand. The potentials have no explicit long-range electrostatics. PET-MAD's energies favour large dipoles more than r²SCAN's do, so it probably exaggerates differences between layers. The slab's free faces can set its gap. The melt's height is fixed by an assumed volume for each oxide, which the added thickness mostly repeats.", "note": "This is one small glass. Its step scatters from glass to glass by 0.6 to 1.2 V, depending on the layer, so only the mean of many is a prediction. A state's shares are as our DFT code divides it among the atoms, and another division would give other shares.", "caution": "Some of these results are doubtful; see the notes after them.", "zero_of_the_shifts": "The blank only adds HfO₂ to HfO₂, which should shift nothing, yet its vacuum step lies 0.21 ± 0.05 V from that of the stack with no layer, for an unknown cause. So the zero of these shifts is unsure by about that much, and those from the blank were mostly more negative than the measured ones.", "threshold_shift_of_all_cells_V": {"mean": -0.26, "standard_error": 0.084, "cells": 127, "mean_from_the_stack_with_no_layer": -0.047}, "r2SCAN": {"vacuum_step_hafnia_less_silica_eV": -1.027, "slab_gap_eV": 4.31, "highest_filled_state_shares": {"Si": 0.05, "O": 0.94, "Hf": 0.0, "Mg": 0.01, "Tm": 0.0}, "lowest_empty_state_shares": {"Si": 0.0, "O": 0.39, "Hf": 0.6, "Mg": 0.0, "Tm": 0.0}, "threshold_shift_V": -0.416, "largest_force_left_eV_per_angstrom": 0.053, "dopants": {"Mg": {"effective_coordination_number": 4.12, "oxygen_bond_angstrom": 1.998, "share_of_its_oxygens_on_Si": 0.67, "share_of_its_oxygens_on_Hf": 0.67}, "Tm": {"effective_coordination_number": 5.48, "oxygen_bond_angstrom": 2.22, "share_of_its_oxygens_on_Si": 0.46, "share_of_its_oxygens_on_Hf": 0.77}}, "Si_O_Si_bridges": 39, "oxygens_on_one_Si": 18, "O_O_bonds": 0}, "structure_from_the_learned_potentials": {"cell_angstrom": [10.5, 10.5, 28.0], "elements": "Si O O O O O O Si O Si O O Si O Si Si O O O O O O O Si O Si Si Si O Si O O Si O Si O O O Si Si O O O O O O Si Si O O O O O O Si Si O O O O O Si Si O O O O Si O Si O Si Hf O O Hf O O Hf Hf Hf O O Hf O O Hf O O O O O O Hf Hf O O Hf O O O O O O O O Hf O O Hf O O Hf Hf O O Hf O O O O O O Hf O Hf O O O Hf O O O Hf Hf Hf Hf O O O O O Hf Hf Mg Tm O O O O Mg O Tm", "tags": "111010101010111010011001010101100011111010010110000111001101001101000001211112221112221121212212111211121112221221221211222121111212212121212222111111111", "positions_angstrom": [[9.34, 10.363, 12.862], [0.041, 9.323, 13.396], [8.38, 6.679, 14.896], [4.388, 4.452, 6.32], [2.479, 8.808, 12.244], [7.135, 4.186, 6.253], [5.059, 3.362, 14.9], [8.097, 5.47, 6.629], [6.309, 7.749, 13.383], [2.338, 1.19, 6.065], [6.018, 1.276, 10.059], [5.652, 2.505, 7.698], [5.777, 7.425, 9.908], [6.957, 6.308, 10.165], [0.822, 2.361, 15.991], [0.326, 8.301, 8.69], [4.264, 8.636, 14.518], [5.387, 7.601, 8.298], [7.51, 8.94, 7.231], [9.899, 3.193, 16.001], [2.773, 5.229, 12.187], [2.685, 3.723, 8.033], [7.8, 0.941, 7.822], [0.398, 1.421, 11.037], [9.202, 10.196, 5.676], [7.315, 8.278, 12.167], [0.176, 9.542, 6.007], [1.702, 5.393, 13.444], [9.549, 5.746, 5.928], [6.511, 2.533, 15.096], [0.547, 7.28, 11.772], [5.148, 8.707, 6.036], [6.307, 1.23, 8.469], [0.181, 9.492, 7.621], [2.449, 9.662, 10.817], [3.98, 10.201, 10.673], [9.63, 8.073, 9.735], [4.494, 2.11, 12.08], [7.363, 4.945, 9.371], [5.132, 10.328, 6.292], [9.883, 5.488, 10.462], [1.743, 5.409, 6.092], [5.978, 4.854, 8.534], [7.815, 3.634, 10.127], [0.517, 6.892, 7.899], [3.483, 2.076, 9.755], [4.519, 1.258, 10.697], [0.481, 6.482, 6.325], [0.49, 7.967, 5.54], [2.345, 2.781, 5.607], [3.814, 0.568, 5.747], [4.442, 7.196, 10.747], [1.652, 8.882, 9.629], [9.724, 0.301, 11.308], [2.765, 4.144, 6.462], [6.256, 7.944, 6.967], [8.538, 7.27, 12.016], [1.822, 7.02, 13.904], [8.501, 5.274, 8.204], [7.873, 9.629, 12.91], [6.557, 0.323, 5.63], [7.849, 10.387, 6.56], [1.106, 8.191, 12.935], [6.55, 8.648, 10.785], [1.267, 0.123, 5.435], [0.777, 2.298, 9.62], [5.297, 0.058, 7.918], [2.272, 2.344, 8.778], [1.971, 1.234, 7.648], [5.749, 4.013, 7.144], [7.004, 6.656, 6.349], [9.7, 6.942, 10.934], [10.033, 2.208, 22.13], [2.295, 0.31, 19.044], [7.278, 3.966, 18.901], [1.141, 5.761, 18.377], [4.79, 4.297, 17.914], [3.636, 3.956, 22.556], [2.193, 7.455, 21.035], [4.784, 5.705, 22.123], [6.727, 5.698, 14.625], [7.161, 8.702, 16.389], [9.772, 8.599, 17.333], [10.032, 5.707, 22.138], [6.033, 5.706, 20.538], [6.075, 0.455, 22.504], [2.402, 2.093, 18.322], [2.013, 4.017, 18.951], [8.884, 7.458, 22.565], [4.85, 6.14, 15.464], [8.887, 0.464, 22.564], [2.104, 8.914, 16.497], [8.885, 3.956, 22.56], [4.782, 9.202, 22.128], [3.658, 7.914, 16.373], [0.783, 9.2, 20.553], [7.017, 2.586, 16.643], [3.696, 4.555, 16.24], [5.476, 5.245, 12.938], [0.826, 3.958, 22.503], [7.4, 7.426, 18.75], [4.932, 9.636, 16.737], [0.976, 2.138, 14.414], [3.311, 9.204, 20.741], [1.807, 7.495, 18.943], [1.723, 0.56, 11.271], [5.995, 9.531, 14.957], [8.563, 2.208, 20.741], [0.827, 0.457, 22.503], [7.449, 7.457, 21.031], [2.154, 3.197, 16.524], [3.635, 7.455, 22.555], [10.034, 9.206, 22.14], [6.027, 5.754, 18.434], [8.562, 9.209, 20.754], [3.307, 5.706, 20.739], [9.763, 3.051, 13.844], [0.79, 2.206, 20.547], [7.568, 3.621, 14.345], [6.874, 0.455, 18.773], [0.781, 5.71, 20.551], [3.314, 2.204, 20.746], [6.076, 3.962, 22.503], [6.039, 2.281, 18.409], [3.636, 0.453, 22.559], [6.187, 9.088, 18.235], [4.86, 7.428, 18.105], [6.254, 0.998, 14.67], [0.229, 4.832, 13.529], [7.45, 0.458, 21.036], [9.807, 5.628, 17.606], [8.561, 5.708, 20.75], [6.075, 7.452, 22.499], [8.625, 7.205, 16.835], [7.446, 3.958, 21.031], [4.151, 3.841, 12.997], [4.782, 2.205, 22.135], [7.122, 5.492, 16.724], [6.036, 2.212, 20.553], [2.728, 4.497, 14.402], [0.826, 7.458, 22.513], [6.036, 9.201, 20.546], [2.198, 3.955, 21.03], [2.199, 0.454, 21.032], [9.715, 3.706, 10.207], [4.176, 7.164, 12.764], [4.269, 1.784, 17.829], [9.1, 1.156, 13.755], [10.383, 2.712, 11.86], [0.873, 1.23, 17.148], [8.509, 4.03, 17.188], [2.527, 6.036, 16.843], [0.981, 9.397, 18.141]]}, "structure_after_r2SCAN": {"cell_angstrom": [10.5, 10.5, 28.0], "elements": "Si O O O O O O Si O Si O O Si O Si Si O O O O O O O Si O Si Si Si O Si O O Si O Si O O O Si Si O O O O O O Si Si O O O O O O Si Si O O O O O Si Si O O O O Si O Si O Si Hf O O Hf O O Hf Hf Hf O O Hf O O Hf O O O O O O Hf Hf O O Hf O O O O O O O O Hf O O Hf O O Hf Hf O O Hf O O O O O O Hf O Hf O O O Hf O O O Hf Hf Hf Hf O O O O O Hf Hf Mg Tm O O O O Mg O Tm", "tags": "111010101010111010011001010101100011111010010110000111001101001101000001211112221112221121212212111211121112221221221211222121111212212121212222111111111", "positions_angstrom": [[9.41, 10.296, 12.847], [0.103, 9.246, 13.362], [8.486, 6.584, 14.811], [4.388, 4.452, 6.32], [2.525, 8.756, 12.211], [7.135, 4.186, 6.253], [5.172, 3.319, 14.845], [8.097, 5.47, 6.629], [6.378, 7.694, 13.348], [2.338, 1.19, 6.065], [6.034, 1.264, 10.055], [5.652, 2.505, 7.698], [5.796, 7.428, 9.904], [6.963, 6.299, 10.155], [0.939, 2.286, 15.964], [0.326, 8.301, 8.69], [4.343, 8.598, 14.488], [5.387, 7.601, 8.298], [7.51, 8.94, 7.231], [10.023, 3.135, 15.988], [2.85, 5.159, 12.145], [2.685, 3.723, 8.033], [7.8, 0.941, 7.822], [0.431, 1.366, 11.023], [9.202, 10.196, 5.676], [7.374, 8.228, 12.138], [0.176, 9.542, 6.007], [1.786, 5.319, 13.404], [9.549, 5.746, 5.928], [6.609, 2.469, 15.034], [0.601, 7.203, 11.746], [5.148, 8.707, 6.036], [6.307, 1.23, 8.469], [0.181, 9.492, 7.621], [2.48, 9.625, 10.801], [4.004, 10.167, 10.628], [9.646, 8.053, 9.746], [4.515, 2.038, 12.071], [7.369, 4.939, 9.366], [5.132, 10.328, 6.292], [9.918, 5.44, 10.412], [1.743, 5.409, 6.092], [5.978, 4.854, 8.534], [7.806, 3.622, 10.12], [0.517, 6.892, 7.899], [3.49, 2.058, 9.745], [4.528, 1.223, 10.674], [0.481, 6.482, 6.325], [0.49, 7.967, 5.54], [2.345, 2.781, 5.607], [3.814, 0.568, 5.747], [4.475, 7.21, 10.76], [1.662, 8.867, 9.615], [9.766, 0.24, 11.286], [2.765, 4.144, 6.462], [6.256, 7.944, 6.967], [8.581, 7.201, 11.988], [1.899, 6.95, 13.863], [8.501, 5.274, 8.204], [7.946, 9.566, 12.891], [6.557, 0.323, 5.63], [7.849, 10.387, 6.56], [1.169, 8.118, 12.901], [6.605, 8.636, 10.769], [1.267, 0.123, 5.435], [0.79, 2.266, 9.617], [5.297, 0.058, 7.918], [2.272, 2.344, 8.778], [1.971, 1.234, 7.648], [5.749, 4.013, 7.144], [7.004, 6.656, 6.349], [9.747, 6.887, 10.912], [10.161, 2.159, 22.066], [2.447, 0.255, 18.984], [7.406, 3.917, 18.84], [1.25, 5.724, 18.319], [4.911, 4.258, 17.858], [3.763, 3.908, 22.492], [2.32, 7.406, 20.971], [4.911, 5.656, 22.059], [6.828, 5.621, 14.561], [7.268, 8.624, 16.312], [9.905, 8.522, 17.199], [10.159, 5.658, 22.074], [6.161, 5.657, 20.474], [6.203, 0.406, 22.44], [2.532, 2.046, 18.283], [2.134, 3.983, 18.882], [9.011, 7.409, 22.501], [4.93, 6.092, 15.375], [9.014, 0.415, 22.501], [2.223, 8.87, 16.454], [9.012, 3.907, 22.496], [4.91, 9.154, 22.064], [3.768, 7.86, 16.345], [0.91, 9.152, 20.489], [7.125, 2.522, 16.575], [3.811, 4.5, 16.193], [5.564, 5.184, 12.874], [0.954, 3.91, 22.439], [7.537, 7.364, 18.678], [5.059, 9.59, 16.699], [1.064, 2.054, 14.385], [3.438, 9.155, 20.677], [1.926, 7.452, 18.878], [1.764, 0.526, 11.274], [6.084, 9.471, 14.914], [8.69, 2.159, 20.677], [0.954, 0.408, 22.439], [7.576, 7.408, 20.967], [2.293, 3.104, 16.465], [3.763, 7.406, 22.491], [10.162, 9.158, 22.076], [6.156, 5.7, 18.379], [8.689, 9.16, 20.69], [3.435, 5.657, 20.676], [9.845, 2.972, 13.843], [0.917, 2.157, 20.483], [7.677, 3.542, 14.284], [7.017, 0.398, 18.711], [0.909, 5.661, 20.487], [3.442, 2.155, 20.682], [6.204, 3.913, 22.439], [6.175, 2.218, 18.352], [3.763, 0.404, 22.495], [6.323, 9.026, 18.166], [4.994, 7.37, 18.059], [6.349, 0.939, 14.602], [0.319, 4.752, 13.495], [7.577, 0.409, 20.973], [9.915, 5.571, 17.55], [8.688, 5.66, 20.686], [6.203, 7.403, 22.435], [8.743, 7.131, 16.748], [7.574, 3.91, 20.967], [4.239, 3.796, 12.946], [4.91, 2.156, 22.072], [7.218, 5.426, 16.647], [6.164, 2.163, 20.489], [2.828, 4.449, 14.363], [0.953, 7.409, 22.449], [6.164, 9.152, 20.482], [2.325, 3.906, 20.966], [2.326, 0.405, 20.968], [9.709, 3.648, 10.236], [4.236, 7.103, 12.791], [4.402, 1.746, 17.793], [9.191, 1.076, 13.758], [10.408, 2.648, 11.851], [0.973, 1.166, 17.131], [8.627, 3.975, 17.146], [2.645, 5.979, 16.792], [1.071, 9.371, 18.085]]}, "notes_on_the_results": {"known_limit": "Where our DFT code holds a lanthanide's 4f shell in the core, it uses pslibrary's PAW files with an added f projector. That projector was set by agreement with VASP, so a repeat in VASP isn't wholly independent. "}, "run_times": ["melt and quench of 2 cells with the learned potential PET-MAD, 64 runs (153 atoms): 1,889 to 3,567 s each on 4 vCPUs (AMD EPYC, Intel Xeon).", "r²SCAN relaxation in our DFT code, 128 runs (153 atoms): 100 to 646 s each on 16 vCPUs (AMD EPYC, Intel Xeon).", "HSE06 single point in our DFT code, 4 runs (153 atoms): 414 to 759 s each on 16 vCPUs (AMD EPYC)."]}